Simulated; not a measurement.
{"formula": "NaLiHfCl6", "space_group": "P-31c", "property": "electric field gradients and quadrupole couplings", "method": {"name": "r²SCAN+rVV10", "program": "dft", "known_error": "In our tests on 74 crystals, 83 quadrupole couplings of various elements lay typically 10% from the measured ones, and within 25% four times in five, though small ones can be far off."}, "notes": ["The gradients are for atoms at rest. Vzz is the tensor's principal value of largest size. A coupling is the size of eQVzz/h, for the isotope's tabulated quadrupole moment Q (Stone, IAEA, INDC(NDS)-0833, 2021).", "Spin–orbit coupling is left out, which can move the gradients at and beside Hf. In our tests it moved some heavy elements' by next to nothing, and Bi's in Bi₂Se₃ by over half.", "The remaining notes are on the crystal's structure and ground state.", "The gap of a halide in r²SCAN+rVV10 is typically 25 to 35% too narrow, by our tests."], "structure": {"cell": {"a": 6.391, "c": 11.994}, "sites": [["Na", "2b", 0, 0, 0], ["Li", "2c", "1/3", "2/3", 0.25], ["Hf", "2d", "2/3", "1/3", 0.25], ["Cl", "12i", 0.0099, 0.3615, 0.6328]], "relaxed_in": "r²SCAN+rVV10", "starting_structure": "a calculated one from the Alexandria database"}, "values": {"sites": {"Na": {"Vzz_1e21_V_per_m2": -0.071, "asymmetry": 0.0, "isotope": "23Na", "quadrupole_coupling_size_MHz": 0.178, "highest_NQR_line_MHz": 0.089}, "Li": {"Vzz_1e21_V_per_m2": -0.007, "asymmetry": 0.0, "isotope": "7Li", "quadrupole_coupling_size_MHz": 0.0065, "highest_NQR_line_MHz": 0.0032}, "Hf": {"Vzz_1e21_V_per_m2": 0.35, "asymmetry": 0.0, "isotope": "177Hf", "quadrupole_coupling_size_MHz": 28.2, "highest_NQR_line_MHz": 6.05}, "Cl": {"Vzz_1e21_V_per_m2": 6.33, "asymmetry": 0.54, "Vzz_axis": "towards a neighbouring Hf", "isotope": "35Cl", "quadrupole_coupling_size_MHz": 12.5, "highest_NQR_line_MHz": 6.55}}}, "ground_state": {"method": "r²SCAN+rVV10", "program": "dft", "energy_above_hull_meV_per_atom": 0, "magnetic_order": "none"}, "notes_on_the_results": {"notes": ["By Löwdin's projections, Cl's p orbital along the axis of Vzz holds 1.76 electrons, and the two across it 1.88 each on average. These counts move charge from anions to cations, so they compare only between sites with like neighbours, and to about 0.03 electron. In our tests an imbalance of under 0.2 electron followed the gradient poorly."]}, "run_times": {"this_property": ["r²SCAN+rVV10 single point with electric field gradients (18 atoms, 144 k-points): 14 s on 16 vCPUs (Intel Xeon).", "r²SCAN+rVV10 single point (18 atoms, 144 k-points): 14 s on 16 vCPUs (Intel Xeon).", "Together these used 7.5 vCPU-minutes."]}}